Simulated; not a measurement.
{"step": "the O vacancy + H₂ → 2 H on its cations", "site": "a vacancy of O", "place": "0.2 Å into the amorphous HfO₂ from interface 3, the second interface of SiO₂ with HfO₂", "stack": "Al-doped HfO₂/SiO₂ on Si(001)", "series": ["the reactions of one O vacancy (at O275, a vacancy of O) in a stack of Al-doped HfO₂/SiO₂ on Si(001), by the reagent"], "model": "The clean cell has 290 atoms and is 10.9 × 10.9 Å in the plane. It repeats 16 Å of Si, 6 Å of amorphous SiO₂, 11 Å of amorphous HfO₂ and 5 Å of amorphous SiO₂, with no vacuum. The cell is a periodic stack of 16 Å of Si(001), at its own r²SCAN lattice in the plane, and 11 Å of amorphous HfO₂, of about 9.2 g/cm³, with 6 Å of amorphous SiO₂ between them on each side. Two Al atoms (1.7×10¹⁴ cm⁻²) lie at each interface of the SiO₂ with the HfO₂, as a dipole layer. The channel's two faces have 24 Si–O and 4 Si–H bonds, and 2 Si–Si between their own atoms. The film has just enough oxygen to close every shell. The learned potentials NEP89 and PET-MAD melted the film and cooled it over about 160 ps, with restraints that kept the faces' chosen bonds, the layers and a small dipole, and kept it from crystallising. It was chosen from several such quenches for a clean gap and a weak field in the channel, in r²SCAN. r²SCAN made and undid 24 defects in it, to let it settle, and relaxed its atoms and its period. A real interface has many local structures, and this is only one model.", "method": "Plane-wave PAW DFT in our DFT code, with waves that fade out about a cutoff of 510 eV and end at 561, the one k-point (¼, ¼, ¼) and 0.01 eV of Gaussian smearing. A model of springs sketched routes for this step, with its possible partners and the sides from which they meet. PET-MAD and another learned potential followed those, and proposed 3 routes. The meta-GGA r²SCAN took a single point at each one's top, and relaxed the ends of the lowest 2, with all atoms free in a fixed lattice. It ran a climbing-image nudged elastic band of five inner images on 2 of them, and the one with about the lowest top is given, with a preference for the named bonds and for low ends. The screened hybrid HSE06 then relaxed that route's ends and band again. The values in the double range-separated hybrid HISS are single points on HSE06's structures. The values in r²SCAN+rVV10 and the GGA RPBE are single points on r²SCAN's structures. The periodic images of each stage's fitted dipole are removed by this study's own model of layered dielectrics. Every functional's start, top and end were solved with a search for lower electronic states. This is one step at one site of one model, and another mechanism can be lower. The energies have no vibrations, tunnelling or temperature.", "known_errors": "Against 10 measured activation energies of H₂'s reaction with dangling bonds and of the H's loss, with zero-point terms, HSE06 was 0.35 eV off on average (16% of their size). That missed our marks, but beat predicting no change between like cases. The others' mean misses were: HISS 0.36 eV (17%), r²SCAN 0.39 eV (18%). At the Si and Ge of a channel, its barriers counted from H₂ in the gas were on average 0.33 eV too low (21%), and its energies to free an H atom 0.48 eV too high (18%). Some of the measured barriers count from H₂ dissolved in the oxide, which could move that first error by 0.1 eV (6%) either way. Those are all in Si, SiGe, SiC or SiO₂, and no other material's, passivant's or step's energy was checked. In 162 cases drawn at random, a wider search from another seed found a top over 0.1 eV lower in r²SCAN for 11, by up to 1.05 eV (65% of its barrier). In 124 cases, VASP's r²SCAN barrier on the same structures differed by 0.01 eV on average (0.9%). A site alone was relaxed once from the clean stack's structure, with no search for lower forms. ", "notes": ["In r²SCAN an atom over 5 Å away moves by over 0.4 Å between the ends, so the energies may include a change in the stack itself.", "The two paths differ in whether O124–Al198, O137–Hf206 and O139–Hf173 change, so some of the functionals' spread may come from that."], "conventions": "The reaction energy is the end's less the start's. Each is this route's own local minimum, with the reactants or the products side by side, and their lowest form can lie well under it. Atoms keep their numbers in the clean stack, but for added ones and the site's own H, which follow those, and z runs across the layers. Each near atom is given in one periodic image, so a bond may cross the cell's edge. An IAO charge is an atom's charge in our DFT code's intrinsic atomic orbitals.", "bonds_in_HSE06": {"broken": ["O190–Hf273", "H291–H292"], "formed": ["Hf223–H291", "Si274–H292"]}, "barrier_eV": {"HSE06": 0.38, "r²SCAN": 0.34, "r²SCAN+rVV10": 0.36}, "reverse_barrier_eV": {"HSE06": 0.34, "HISS": 0.49, "r²SCAN": 0.35, "r²SCAN+rVV10": 0.32, "RPBE": 0.25}, "reaction_energy_eV": {"HSE06": 0.04, "HISS": -0.08, "r²SCAN": -0.01, "r²SCAN+rVV10": 0.04, "RPBE": 0.14}, "eV over the neutral site alone and H₂ in the gas": {"start": {"HSE06": 0.03, "HISS": -0.03, "r²SCAN": -0.05, "r²SCAN+rVV10": -0.13, "RPBE": 0.37}, "end": {"HSE06": 0.07, "HISS": -0.1, "r²SCAN": -0.05, "r²SCAN+rVV10": -0.09, "RPBE": 0.5}}, "agreement_of_the_functionals": {"spread_of_the_barrier": "0.07 eV, or 18% of HSE06's barrier", "all_give_the_reaction_energy_one_sign": false}, "paths": {"HSE06": {"distance_along_it_angstrom": [0.0, 0.46, 0.97, 1.41, 1.93, 2.31, 2.85], "uncorrected_energy_eV": [0.0, 0.03, 0.19, 0.38, 0.14, 0.07, 0.04], "lengths_angstrom": {"Al166–H291": [3.92, 3.66, 3.46, 3.42, 3.52, 3.66, 3.83], "O190–Hf273": [2.47, 2.53, 2.59, 2.6, 2.63, 2.74, 2.96], "Hf223–H291": [2.28, 2.21, 2.07, 1.93, 1.86, 1.86, 1.85], "Si274–H292": [2.41, 2.29, 2.02, 1.72, 1.5, 1.48, 1.48], "H291–H292": [0.77, 0.78, 0.83, 1.09, 1.61, 1.83, 1.94]}}, "r²SCAN": {"distance_along_it_angstrom": [0.0, 0.45, 0.91, 1.38, 1.97, 2.62, 3.29], "uncorrected_energy_eV": [0.0, 0.02, 0.15, 0.33, 0.09, 0.02, -0.01], "lengths_angstrom": {"O124–Al198": [2.11, 2.14, 2.16, 2.16, 2.17, 2.29, 2.49], "O137–Hf206": [2.76, 2.81, 2.84, 2.86, 2.85, 3.01, 3.2], "O139–Hf173": [3.01, 2.97, 2.97, 2.98, 2.97, 2.88, 2.7], "Al166–H291": [3.93, 3.68, 3.5, 3.45, 3.58, 3.8, 3.91], "O190–Hf273": [2.44, 2.49, 2.53, 2.56, 2.58, 2.85, 3.1], "Hf223–H291": [2.28, 2.21, 2.08, 1.93, 1.86, 1.86, 1.85], "Si274–H292": [2.4, 2.27, 2.03, 1.72, 1.49, 1.47, 1.47], "H291–H292": [0.77, 0.78, 0.83, 1.09, 1.69, 1.92, 1.97]}}}, "hydrogen's_vibrations_in_r²SCAN": {"moving_atoms_with_all_others_held": ["H291", "H292"], "harmonic_modes_per_cm": {"start": [324, 548, 575, 646, 1100, 3911], "top": ["531i", 518, 1145, 1183, 1507, 1689], "end": [651, 732, 943, 967, 1616, 2303], "H₂ in the gas": [4437]}, "zero_point_energy_to_add_eV": {"barrier": {"H": -0.066, "D": -0.047}, "top_over_H₂_in_the_gas": {"H": 0.1, "D": 0.07}, "reverse_barrier": {"H": -0.072, "D": -0.051}, "reaction_energy": {"H": 0.007, "D": 0.005}}}, "rates": {"about": "Estimates as (kT/h) exp(−barrier/kT), with any zero-point term above, and with no entropy or tunnelling. They are for atoms that already lie as at that end, so the supply of a reactant isn't in them. A barrier under 0.15 eV has none, nor has a path with no top between its ends, or an end that is held or that lies over a dip. The isotope ratio is from the harmonic partition functions of the modes above. An error of 0.1 eV is a factor of 18 at 125 °C, and of 6 at 400 °C.", "forward at 125 °C": {"log10_per_second": {"HSE06": 8.9, "HISS": 8.6, "r²SCAN": 9.5, "r²SCAN+rVV10": 9.2, "RPBE": 8.8}, "spread_in_decades": 0.9, "rate_over_that_with_D_for_every_moving_H": 2.5}, "forward at 400 °C": {"log10_per_second": {"HSE06": 10.8, "HISS": 10.6, "r²SCAN": 11.1, "r²SCAN+rVV10": 10.9, "RPBE": 10.7}, "spread_in_decades": 0.5, "rate_over_that_with_D_for_every_moving_H": 2.1}, "reverse at 125 °C": {"log10_per_second": {"HSE06": 9.5, "HISS": 7.6, "r²SCAN": 9.4, "r²SCAN+rVV10": 9.8, "RPBE": 10.7}, "spread_in_decades": 3.1, "rate_over_that_with_D_for_every_moving_H": 2.0}, "reverse at 400 °C": {"log10_per_second": {"HSE06": 11.1, "HISS": 10.0, "r²SCAN": 11.1, "r²SCAN+rVV10": 11.3, "RPBE": 11.8}, "spread_in_decades": 1.8, "rate_over_that_with_D_for_every_moving_H": 1.7}}, "electrons_in_HSE06": {"gap of Si, eV": 1.13, "start": {"iao_charges": {"H291": 0.06, "H292": 0.01, "Si274": 1.07, "Al166": 1.23, "Hf223": 1.45}, "localised orbitals over the valence edge of Si": [{"eV": -1.62, "spin": "both", "filling": 1.0, "largest_shares": {"Si274": 0.3, "Hf223": 0.08, "H292": 0.06, "O158": 0.06}}]}, "top": {"iao_charges": {"H291": -0.16, "H292": -0.04, "Si274": 1.35, "Al166": 1.26, "Hf223": 1.37}, "localised orbitals over the valence edge of Si": [{"eV": -1.5, "spin": "both", "filling": 1.0, "largest_shares": {"H292": 0.12, "Si274": 0.12, "Hf223": 0.07}}]}, "end": {"iao_charges": {"H291": -0.32, "H292": -0.22, "Si274": 1.62, "Al166": 1.27, "Hf223": 1.44}, "localised orbitals over the valence edge of Si": [{"eV": -1.8, "spin": "both", "filling": 1.0, "largest_shares": {"H291": 0.59, "Hf223": 0.1}}]}}, "ends_in_HSE06": {"start": [{"atom": "H291", "bonds_angstrom": {"H292": 0.768}}, {"atom": "H292", "bonds_angstrom": {"H291": 0.768, "Hf223": 2.22}, "bond_angles_degrees": [84.4]}, {"atom": "Si274", "bonds_angstrom": {"O158": 1.654, "O240": 1.671, "O244": 1.72}, "bond_angles_degrees": [101.3, 105.8, 106.2]}, {"atom": "Al166", "bonds_angstrom": {"O191": 1.708, "O234": 1.789, "O150": 1.836, "O277": 1.839}, "bond_angles_degrees": [84.0, 97.8, 106.3, 116.2, 124.8, 125.0]}, {"atom": "Hf223", "bonds_angstrom": {"O231": 1.953, "O234": 2.125, "O169": 2.132, "O185": 2.167, "H292": 2.22, "O164": 2.259}}], "end": [{"atom": "H291", "bonds_angstrom": {"Hf223": 1.853}}, {"atom": "H292", "bonds_angstrom": {"Si274": 1.476, "Hf223": 2.148}, "bond_angles_degrees": [142.8]}, {"atom": "Si274", "bonds_angstrom": {"H292": 1.476, "O240": 1.603, "O158": 1.611, "O244": 1.644}, "bond_angles_degrees": [105.5, 105.5, 106.0, 107.0, 115.2, 116.7]}, {"atom": "Al166", "bonds_angstrom": {"O191": 1.715, "O234": 1.81, "O277": 1.823, "O150": 1.835}, "bond_angles_degrees": [85.5, 98.4, 106.7, 117.1, 117.8, 128.5]}, {"atom": "Hf223", "bonds_angstrom": {"H291": 1.853, "O231": 1.962, "H292": 2.148, "O234": 2.149, "O185": 2.189, "O169": 2.217, "O164": 2.317}}]}, "near_atoms_in_HSE06_angstrom": {"start": {"H292": [0.62, -0.7, -0.07], "H291": [0.98, -1.22, -0.51], "Si274": [-1.11, 0.68, 0.88], "Hf223": [-0.71, -0.45, -1.83], "O240": [-1.16, -0.54, 2.02], "O169": [-1.6, -1.97, -0.63], "O158": [-0.4, 1.97, 1.62], "O234": [0.09, 1.46, -2.31], "O191": [1.87, 2.19, -0.05], "Al166": [0.56, 2.64, -1.05], "O244": [-2.72, 1.24, 0.7], "O280": [2.99, -0.22, -1.02], "O185": [-2.83, -0.04, -1.66], "O153": [2.58, -0.63, 1.89], "O128": [0.72, -2.43, 2.18], "O164": [1.04, -1.61, -2.67], "Si242": [-0.79, -2.02, 2.57], "O277": [-1.0, 3.42, -0.46], "Si241": [-1.37, -3.41, 0.08], "Si233": [2.31, -2.22, 1.92], "Si263": [-0.85, 3.48, 1.22], "O231": [-1.3, -0.7, -3.67], "O127": [2.61, -3.11, 0.58], "O290": [0.02, -4.19, -0.27], "Si183": [-3.51, 2.53, 1.4], "O150": [1.08, 4.37, -1.37], "O230": [-0.97, 3.84, -3.33], "O168": [1.88, 3.2, -3.72], "Hf273": [1.07, -3.05, -4.17], "Hf232": [-0.94, 5.16, -1.78], "O190": [-1.33, -3.23, -4.71]}, "top, those over 0.1 Å from the start": {"H292": [0.0, 0.0, 0.0], "H291": [0.66, -0.68, -0.53], "Si274": [-1.12, 0.72, 1.09], "O240": [-1.17, -0.52, 2.15], "O169": [-1.66, -1.9, -0.54], "O158": [2.03, 1.73], "O231": [-1.32, -0.84, -3.67], "O190": [-1.42, -3.29, -4.78]}, "end, those over 0.1 Å from the start": {"H292": [-0.46, 0.5, 0.04], "H291": [0.49, -1.09, -0.55], "Si274": [-1.15, 0.83, 1.3], "O240": [-1.13, -0.48, 2.22], "O169": [-1.81, -1.86, -0.48], "O158": [-0.4, 2.13, 1.88], "O191": [1.8, 2.26, -0.02], "O244": [-2.65, 1.34, 0.85], "O185": [-2.8, 0.08, -1.58], "O164": [1.1, -1.59, -2.8], "Si241": [-1.42, -3.33, 0.13], "Si263": [-0.86, 3.6, 1.27], "O231": [-1.41, -1.21, -3.53], "O290": [-0.02, -4.08, -0.28], "Si183": [-3.52, 2.63, 1.46], "Hf273": [1.18, -3.07, -4.18], "O190": [-1.66, -3.43, -4.93]}}, "other_routes_in_r²SCAN": ["Its top lies 0.11 eV over the given one's."], "run_times": ["r²SCAN relaxation in our DFT code (290 atoms): 184 s on 16 vCPUs (AMD EPYC).", "r²SCAN single point with a search for lower states in our DFT code, 5 runs (289 to 291 atoms): 177 to 502 s each on 32 vCPUs (AMD EPYC, Intel Xeon).", "sketches of the reaction's routes from a model of springs: 4 s on 2 vCPUs (AMD EPYC).", "searches for saddles and their ends with a learned potential, and not DFT (291 atoms): 55 s on one shared H100.", "r²SCAN single point in our DFT code, 3 runs (291 atoms): 86 to 259 s each on 16 vCPUs (AMD EPYC, Intel Xeon).", "r²SCAN relaxation of a reaction's end in our DFT code, 5 runs (289 to 291 atoms): 252 to 859 s each on 16 vCPUs (AMD EPYC, Intel Xeon, Intel Xeon 6975P-C).", "search of the reaction's routes with the learned potential PET-MAD (291 atoms): 715 s on 16 vCPUs (Intel Xeon).", "r²SCAN elastic band in our DFT code, 2 runs (291 atoms): 864 to 2,175 s each on 32 vCPUs (AMD EPYC, Intel Xeon).", "HSE06 relaxation in our DFT code (290 atoms): 755 s on 32 vCPUs (AMD EPYC).", "HSE06 single point with a search for lower states in our DFT code (290 atoms): 77 s on one H200.", "HSE06 relaxation of a reaction's end in our DFT code, 2 runs (291 atoms): 721 to 1,004 s each on 32 vCPUs (AMD EPYC, Intel Xeon).", "HSE06 elastic band in our DFT code (291 atoms): 165 s on one H100.", "HSE06 single point with a search for lower states in our DFT code, 4 runs (289 to 291 atoms): 74 to 75 s each on one H100.", "HSE06 relaxation of a reaction's end in our DFT code (289 atoms): 30 s on one H100.", "HISS single point with a search for lower states in our DFT code, 4 runs (289 to 291 atoms): 94 to 95 s each on one H100.", "HISS single point with a search for lower states in our DFT code (290 atoms): 97 s on one H200.", "RPBE single point with a search for lower states in our DFT code, 5 runs (289 to 291 atoms): 103 to 168 s each on 32 vCPUs (AMD EPYC, Intel Xeon).", "r²SCAN+rVV10 single point with a search for lower states in our DFT code, 5 runs (289 to 291 atoms): 142 to 240 s each on 32 vCPUs (AMD EPYC, Intel Xeon).", "r²SCAN displacements of hydrogen in our DFT code, 3 runs (291 atoms): 621 to 1,025 s each on 16 vCPUs (Intel Xeon)."]}